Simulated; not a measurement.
{"property": "formation energy and charge levels of a defect in a 2D semiconductor or insulator", "host": "monolayer PtS₂ (1T)", "formula": "PtS2", "defect": "Mn on a site of Pt", "symbol": "Mn_Pt", "series": ["Atoms on a site of Pt, in monolayer PtS₂, with what is put in changing", "Monolayers with Mn on the site of a cation, with the host changing"], "method": "Plane-wave PAW DFT in our DFT code, on a free-standing monolayer that repeats only in its plane, with no symmetry and no vibrations. r²SCAN+rVV10 made 74 rough relaxations in a cell of 36 sites at one k-point, from different sites, remade bonds, random moves and net spins, and from the lowest neutral shapes among 120 relaxations in a learned potential. The search had no starts from the learned potential PET-MAD. In 3,051 other cases its starts gave a neutral form over 0.1 eV (4% of a typical gap) below the other first starts' in 1.0%, and such a form of another defect in 2.4%. That test covered only neutral states. r²SCAN+rVV10 relaxed the lowest few at each charge in the main cell of 75 sites at Γ, and HSE06, which has no dispersion here, relaxed the lowest few of those, and each charge's shape at the next. r²SCAN+rVV10 also tried HSE06's lowest. rev-vdW-DF2 relaxed only r²SCAN+rVV10's lowest, or failing that HSE06's. Each of these three functionals has its own lattice, which is held. Forces were brought under 0.025 eV/Å. The charges from −2 to +2 were tried. The screened hybrid is a single point on HSE06's structure. It is r²SCAN with a share of exact exchange that follows the sheet's calculated screening, from 7% at short range to 100% at long range. Spin–orbit coupling is only in the values that name it, which are single points with any moment along the normal. Each listed charge's lowest state in the main cell was tested by our DFT code's search for lower electronic states. A charged cell is corrected to a lone defect by our own form of the dielectric-slab correction (after Komsa and others, Phys. Rev. X 4, 031044), with r²SCAN+rVV10's static polarisabilities and the far atoms' potentials.", "lab_check_and_known_error": "This kind missed its lab check for levels, sites and ionisation energies, and passed it for the type of doping. The levels were measured by tunnelling in Mo and W dichalcogenides on substrates, while these sheets are free, and are themselves uncertain by 0.1 to 0.35 eV. With spin–orbit shifts added, HSE06's one-electron levels missed 21 measured depths by 0.30 eV on average (14% of the gap, against a mark of 10%), mostly by being shallower, and ordered 87% of clearly different pairs rightly. Its charge transition levels missed 12 by 0.29 eV (15%), the screened hybrid's by 0.27 (14%), and both ordered only 55% rightly. HSE06 had the measured type of doping in 24 of 26 cases, and the site, shape or spin in 10 of 14, some of them measured on thicker crystals, and two hosts' ionisation energies missed by 3% on average. Before doubtful measurements were set aside those were 25 of 29, 10 of 15 and, for three hosts, 6%. No formation energy was checked against a measurement. In r²SCAN+rVV10, and mostly in Mo and W dichalcogenides, a cell about twice as large moved formation energies and levels by 0.02 eV on average (under 1% of the mean energy or gap), though a shallow carrier's can move by 0.2. In that functional VASP repeated 49 formation energies to 0.02 eV on average (0.7% of their mean size), and 99 levels to under 0.01 eV (0.3% of the gap). In 59 cases from across this kind, a search with three times the starts found an HSE06 state that was over 0.1 eV lower (4% of a typical gap) at 10 of 195 charges, by up to 0.85 eV, though at none in a Mo or W dichalcogenide.", "definitions": "A defect counts as named while its guests stay near their sites and no other atom leaves its own by most of a bond. Other defects of the same atoms, such as swaps, weren't searched in full. Charge transition levels are thermodynamic, between the lowest shapes and spins found at each charge, and include the weakly screened energy of charging a sheet in vacuum. Of the band gaps, only the screened hybrid's and G₀W₀'s have that energy too, so a level just beyond another method's edge (a negative depth) can be inside a free sheet's gap. The screened hybrid's depths can be a few tenths of an eV too large, as its gap is mostly wider than G₀W₀'s and lacks spin–orbit coupling. A substrate or a dielectric would narrow the gap, and make donors and acceptors shallower. A carrier spreads over the cell if its mean weight on the outer half of the atoms is over 60% of that on all. A charge that is only such a carrier isn't counted, and a method that doesn't hold a charge has no value for its levels. A defect that is positive at mid-gap acts as a donor, and one that is negative as an acceptor, while a neutral one may still be a deep trap. There two charges are given where a level lies within 0.1 eV, and a neutral defect's spread carrier counts as given up. The screening length is 2π times the in-plane polarisability. One-electron levels are Kohn–Sham eigenvalues above that method's valence band, aligned by the far atoms with no charge correction. They're among the ten bands on either side of the last filled one, less those that spread over the cell. Without spin or spin–orbit coupling each holds two electrons. HSE06's solid reservoirs have r²SCAN+rVV10's cells, which are scaled to its own minimum unless they hold layers, chains or molecules. In a limit that is rich in one of the host's elements, the monolayer sets the other's, and no further compound is considered. A method in which the monolayer is unstable against its elements has no such limits. Heights count from the bent sheet, and nearest atoms are in Å from the defect's middle, with z along the normal. Moments are Hirshfeld's. A small v is a vacancy.", "notes": ["HSE06 suits metals poorly, so its formation energies that rest on metallic Pt are less sure, though the levels don't rest on that. In HSE06, r²SCAN+rVV10 and rev-vdW-DF2 that metal has a cohesion of about 4.9, 6.1 and 5.9 eV an atom.", "The functionals differ over magnetic metals, and HSE06 suits them least, so formation energies from metallic Mn are less sure, though the levels don't rest on that. In HSE06, r²SCAN+rVV10 and rev-vdW-DF2 that metal has 4.0, 2.8 and 0.5 μB, and a cohesion of 2.3, 3.3 and 4.0 eV an atom.", "Mn_Pt(+1) has opposed moments in HSE06, which favours them, so it may be a broken-symmetry stand-in for the true spin state. Its largest moment is 3.5 μB there, and 3.1 in r²SCAN+rVV10.", "At the charge +2, HSE06 didn't hold a further hole at the defect.", "In HSE06 the level to the charge -2 lies well inside the conduction band, and isn't listed.", "In the screened hybrid the charge +1 is stable over less than 0.15 eV, which is within the method's error."], "host_values": {"lattice_constants_Å": {"HSE06": [3.525], "r²SCAN+rVV10": [3.524], "rev-vdW-DF2": [3.551]}, "bonds_in_HSE06_Å": {"Pt–S": [2.38]}, "band_gap_eV": {"HSE06": 2.69, "screened hybrid": 3.16, "r²SCAN+rVV10": 2.06, "rev-vdW-DF2": 1.76, "r²SCAN+rVV10 with spin–orbit coupling": 2.02, "G₀W₀ from r²SCAN, on HSE06's structure": 3.03}, "valence_band_from_the_vacuum_eV": {"HSE06": -7.02, "screened hybrid": -7.26, "r²SCAN+rVV10": -6.68, "rev-vdW-DF2": -6.56, "r²SCAN+rVV10 with spin–orbit coupling": -6.6}, "static_screening_length_in_r²SCAN+rVV10_Å": 37.1, "carriers_trapped_by_the_perfect_sheet": {"about": "In the same cells and methods, the sheet with no defect was searched for a pair of holes or of electrons that traps itself, from joined atoms and broken bonds, and in HSE06 for a single carrier, from a few distortions. A positive depth means that they are lower trapped than in the band, and a negative one that the state is metastable. No barrier to trapping was calculated, and none of this was checked against a measurement.", "states": [{"carriers": "an electron", "structure_in_HSE06": "No bond is made or broken. The largest moment is 0.37 μB, on Pt.", "transition": "(0/-1)", "below_the_conduction_band_eV": {"HSE06": -0.29, "screened hybrid": 0.0}}, {"carriers": "a hole", "structure_in_HSE06": "No bond is made or broken. The largest moment is 0.27 μB, on S.", "transition": "(+1/0)", "above_the_valence_band_eV": {"HSE06": -0.38}}]}, "formation_energy_eV_per_formula_unit": {"HSE06": -1.43, "r²SCAN+rVV10": -1.1, "rev-vdW-DF2": -0.99}}, "formation_energy_when_neutral_eV": {"from α-Mn and fcc Pt": {"HSE06": -0.41, "r²SCAN+rVV10": -1.01, "rev-vdW-DF2": -0.37}, "on the two limits": "They are lower bounds, since a guest's own compounds with the host's elements may form first, which can raise them by several eV.", "Pt-rich, with Mn from α-Mn": {"HSE06": -0.41, "r²SCAN+rVV10": -1.01, "rev-vdW-DF2": -0.37}, "S-rich, with Mn from α-Mn": {"HSE06": -1.85, "r²SCAN+rVV10": -2.12, "rev-vdW-DF2": -1.36}}, "charge_with_the_Fermi_level_at_mid_gap": {"HSE06": "0", "screened hybrid": "0", "r²SCAN+rVV10": "0", "rev-vdW-DF2": "0"}, "charges_stable_within_the_gap": {"HSE06": [0, -1], "screened hybrid": [1, 0, -1]}, "charge_transition_levels": [{"transition": "(+1/0)", "from_the_vacuum_eV": {"HSE06": -7.25, "screened hybrid": -7.18, "r²SCAN+rVV10": -7.02, "rev-vdW-DF2": -6.91, "r²SCAN+rVV10 with spin–orbit coupling": -6.96}, "above_the_valence_band_eV": {"HSE06": -0.23, "screened hybrid": 0.08, "r²SCAN+rVV10": -0.34, "rev-vdW-DF2": -0.35, "r²SCAN+rVV10 with spin–orbit coupling": -0.36}, "below_the_conduction_band_eV": {"HSE06": 2.92, "screened hybrid": 3.08, "r²SCAN+rVV10": 2.4, "rev-vdW-DF2": 2.11, "r²SCAN+rVV10 with spin–orbit coupling": 2.38}, "notes_on_the_results": {"caution": ["In HSE06 the perfect sheet's own level for trapped holes is deeper than this one or within 0.2 eV of it, so in this step the defect holds them little better, if at all."]}}, {"transition": "(0/-1)", "from_the_vacuum_eV": {"HSE06": -5.08, "screened hybrid": -4.87, "r²SCAN+rVV10": -4.7, "rev-vdW-DF2": -4.57, "r²SCAN+rVV10 with spin–orbit coupling": -4.71}, "above_the_valence_band_eV": {"HSE06": 1.94, "screened hybrid": 2.39, "r²SCAN+rVV10": 1.98, "rev-vdW-DF2": 1.99, "r²SCAN+rVV10 with spin–orbit coupling": 1.89}, "below_the_conduction_band_eV": {"HSE06": 0.75, "screened hybrid": 0.77, "r²SCAN+rVV10": 0.08, "rev-vdW-DF2": -0.23, "r²SCAN+rVV10 with spin–orbit coupling": 0.12}}], "agreement_of_the_methods": "HSE06, r²SCAN+rVV10 and rev-vdW-DF2 agree on the sign of the formation energy from the elements, and span 0.64 eV, or 63% of the largest. HSE06, screened hybrid, r²SCAN+rVV10 and rev-vdW-DF2 agree on its charge at mid-gap. From the vacuum, the 4 functionals' (+1/0) levels span 0.34 eV, or 13% of HSE06's gap. From the vacuum, the 4 functionals' (0/-1) levels span 0.51 eV, or 19% of HSE06's gap.", "states": [{"charge": 1, "method": "HSE06", "net_spin_μB": 2, "structure": "One Mn lies on a site of Pt, with 6 S at 2.38 (×4) and 2.40 (×2) Å.", "largest_moments_μB": ["Mn 3.50", "S -0.20", "S -0.20", "S -0.19", "S -0.18", "S -0.18", "S -0.18"], "Bader_charges_e": ["Mn +1.33"], "one_electron_levels_in_the_gap_eV": {"HSE06": ["0.33: up, empty, 77% on S, 19% on Pt", "1.83: up, empty, 65% on S, 27% on Mn, 8% on Pt", "1.91: up, empty, 67% on S, 25% on Mn, 8% on Pt", "2.61 (×2): down, empty, 54% on S, 34% on Pt, 12% on Mn", "2.65: down, empty, 54% on S, 37% on Pt, 9% on Mn"], "r²SCAN+rVV10 with spin–orbit coupling": ["0.04: empty", "1.47: empty", "1.54: empty", "1.74: empty", "1.78: empty", "1.82: empty"]}, "charge_correction_eV": 0.78, "nearest_atoms": ["Mn 0.00 0.00 0.00", "S -1.74 1.05 -1.24", "S 1.74 -1.05 1.24", "S -0.04 2.03 1.25", "S 0.04 -2.03 -1.25", "S 1.74 1.00 -1.31", "S -1.74 -1.00 1.31", "Pt 1.72 3.02 -0.03", "Pt -1.72 -3.02 0.04", "Pt 3.47 -0.02 -0.04", "Pt -3.48 0.02 0.04", "Pt -1.78 3.07 0.01", "Pt 1.78 -3.07 0.00"]}, {"charge": 0, "method": "HSE06", "net_spin_μB": 3, "structure": "One Mn lies on a site of Pt, with 6 S at 2.37 Å.", "largest_moments_μB": ["Mn 3.42", "S -0.09", "S -0.09", "S -0.09", "S -0.09", "S -0.09", "S -0.09"], "Bader_charges_e": ["Mn +1.36"], "one_electron_levels_in_the_gap_eV": {"HSE06": ["0.01 (×3): up, filled, 81% on S, 16% on Pt", "2.11 (×2): up, empty, 63% on S, 27% on Mn, 9% on Pt"], "r²SCAN+rVV10 with spin–orbit coupling": ["0.02: filled", "0.05: filled", "1.67 (×2): empty", "1.86 (×2): empty", "1.92: empty"]}, "nearest_atoms": ["Mn 0.00 0.00 0.00", "S 0.00 2.02 1.25", "S 1.75 1.01 -1.25", "S 1.75 -1.01 1.25", "S -1.75 -1.01 1.25", "S 0.00 -2.02 -1.25", "S -1.75 1.01 -1.25", "Pt -1.75 3.04 0.00", "Pt 1.75 -3.04 0.00", "Pt 3.51 0.00 0.00", "Pt 1.75 3.04 0.00", "Pt -1.75 -3.04 0.00", "Pt -3.51 0.00 0.00"]}, {"charge": -1, "method": "HSE06", "net_spin_μB": 4, "structure": "One Mn lies on a site of Pt, with 6 S at 2.39 (×4) and 2.60 (×2) Å.", "largest_moments_μB": ["Mn 3.92", "S 0.07", "S 0.07", "S -0.05", "S -0.05", "S -0.05", "S -0.05"], "Bader_charges_e": ["Mn +1.37"], "one_electron_levels_in_the_gap_eV": {"HSE06": ["0.14: up, filled, 87% on S, 11% on Pt", "0.18: up, filled, 76% on S, 20% on Pt", "0.35: up, filled, 77% on S, 19% on Pt", "1.06: up, filled, 73% on S, 19% on Mn, 8% on Pt", "2.41: up, empty, 59% on S, 27% on Mn, 14% on Pt", "0.04: down, filled, 85% on S, 13% on Pt", "0.11: down, filled, 79% on S, 19% on Pt", "0.42: down, filled, 79% on S, 18% on Pt"], "r²SCAN+rVV10 with spin–orbit coupling": ["0.02 (×3): filled", "0.05: filled", "0.15 (×2): filled", "0.37: filled", "0.42: filled", "1.35: filled", "1.83: empty"]}, "charge_correction_eV": 0.83, "nearest_atoms": ["Mn 0.00 0.00 0.00", "S -1.79 -1.00 1.23", "S -0.03 2.05 1.23", "S 1.79 1.00 -1.23", "S 0.03 -2.05 -1.23", "S 1.91 -1.10 1.36", "S -1.91 1.11 -1.36", "Pt 1.75 3.04 0.00", "Pt -1.75 -3.04 0.00", "Pt -3.53 0.01 -0.03", "Pt -1.78 3.05 -0.03", "Pt 1.78 -3.05 0.03", "Pt 3.53 -0.01 0.03"]}], "lowest_neutral_shapes_of_the_search": [{"method": "r²SCAN+rVV10, roughly, in the small cell", "above_the_lowest_eV": 0.0, "net_spin_μB": 3, "structure": "One Mn lies on a site of Pt, with 6 S at 2.36 Å."}, {"method": "r²SCAN+rVV10, roughly, in the small cell", "above_the_lowest_eV": 1.13, "net_spin_μB": 5, "structure": "One Mn lies on a site of Pt, with 6 S at 2.38 (×4) and 2.66 (×2) Å."}], "run_times": ["r²SCAN+rVV10 single point in our DFT code (36 atoms): 13 s on 4 vCPUs (AMD EPYC).", "r²SCAN+rVV10 rough relaxations of the search, up to eight in turn, in our DFT code, 18 runs (36 atoms): 38 to 783 s each on 4 vCPUs (AMD EPYC 9755, AMD EPYC 9845).", "relaxations with a learned potential, and not DFT (36 atoms): 5 s on one shared H100.", "r²SCAN+rVV10 single point in our DFT code, 6 runs (75 atoms): 23 to 118 s each on 16 vCPUs (AMD EPYC, AMD EPYC 9755).", "r²SCAN+rVV10 relaxation in our DFT code, 9 runs (75 atoms): 102 to 216 s each on 16 vCPUs (AMD EPYC 9755, Intel Xeon 6975P-C).", "HSE06 single point in our DFT code (75 atoms): 12 s on one H200.", "HSE06 relaxation in our DFT code, 13 runs (75 atoms): 14 to 47 s each on one H100.", "HSE06 search for a lower electronic state in our DFT code, 4 runs (75 atoms): 23 to 32 s each on one H100.", "r²SCAN+rVV10 search for a lower electronic state in our DFT code, 4 runs (75 atoms): 240 to 296 s each on 16 vCPUs (AMD EPYC 9755).", "screened hybrid single point in our DFT code (75 atoms): 20 s on one H200.", "screened hybrid single point with a search for a lower electronic state in our DFT code, 4 runs (75 atoms): 55 to 61 s each on one H100.", "rev-vdW-DF2 single point in our DFT code (75 atoms): 12 s on 16 vCPUs (AMD EPYC).", "rev-vdW-DF2 relaxation with a search for a lower electronic state in our DFT code, 4 runs (75 atoms): 118 to 145 s each on 16 vCPUs (AMD EPYC 9755, Intel Xeon 6975P-C).", "r²SCAN+rVV10 spin–orbit single point in our DFT code (75 atoms): 12 s on one H200.", "r²SCAN+rVV10 spin–orbit single point with a search for a lower electronic state in our DFT code, 4 runs (75 atoms): 20 to 28 s each on one H100."]}